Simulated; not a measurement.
{"formula": "BaGd2S4", "space_group": "Pnma", "property": "electric field gradients and quadrupole couplings", "method": {"name": "r²SCAN+rVV10", "program": "dft", "known_error": "In our tests on 74 crystals, none a known magnet or with a U, 83 quadrupole couplings lay typically 10% from the measured ones, but small ones can be far off, and in four salts with nearly degenerate d orbitals Fe's Mössbauer splittings were mostly 1.6 to 3 times too large."}, "notes": ["The gradients are for atoms at rest. Vzz is the tensor's principal value of largest size. A coupling is the size of eQVzz/h, for the isotope's tabulated quadrupole moment Q (Stone, IAEA, INDC(NDS)-0833, 2021). A site's number counts its element's sites in the structure's order.", "Spin–orbit coupling is left out, which can move the gradients at and beside Gd. In our tests it moved some heavy elements' by next to nothing, and Bi's in Bi₂Se₃ by over half.", "The gradient at Gd1 and Gd2 is less sure than the known error says: in our tests on three metals, Gd's was 0.4 to 1.6 times the measured one.", "The gradients are those of the magnetic state, whose order, uneven filling of the orbitals or slight distortion can give a site a gradient or an asymmetry that the structure's symmetry forbids. Where it makes a site's atoms differ, the largest is given. An NQR line leaves out the hyperfine field of that order, which would split it.", "The remaining notes are on the crystal's structure and ground state.", "The gap in r²SCAN+rVV10 is typically 20 to 30% too narrow, by our tests.", "r²SCAN+rVV10 can choose the wrong magnetic order, or give one to a crystal that really has none."], "caution": "Some of these results are doubtful; see the notes after them.", "structure": {"cell": {"a": 12.236, "b": 4.077, "c": 14.593}, "sites": [["Ba", "4c", 0.2442, 0.25, 0.1605], ["Gd", "4c", 0.0717, 0.25, 0.3919], ["Gd", "4c", 0.0777, 0.25, 0.8972], ["S", "4c", 0.0798, 0.25, 0.5786], ["S", "4c", 0.2908, 0.25, 0.8318], ["S", "4c", 0.3725, 0.25, 0.5224], ["S", "4c", 0.4804, 0.25, 0.2827]], "relaxed_in": "r²SCAN+rVV10", "starting_structure": "a calculated one from the Materials Project"}, "values": {"sites": {"Ba": {"Vzz_1e21_V_per_m2": -2.81, "asymmetry": 0.95, "isotope": "137Ba", "quadrupole_coupling_size_MHz": 16.0, "highest_NQR_line_MHz": 9.14}, "Gd1": {"Vzz_1e21_V_per_m2": 7.71, "asymmetry": 0.53, "isotope": "155Gd", "quadrupole_coupling_size_MHz": 237, "highest_NQR_line_MHz": 124}, "Gd2": {"Vzz_1e21_V_per_m2": -2.36, "asymmetry": 0.95, "isotope": "155Gd", "quadrupole_coupling_size_MHz": 72.5, "highest_NQR_line_MHz": 41.4}, "S1": {"Vzz_1e21_V_per_m2": -1.62, "asymmetry": 0.78, "Vzz_axis": "at 15° to its shortest bond (to Gd)", "isotope": "33S", "quadrupole_coupling_size_MHz": 2.72, "highest_NQR_line_MHz": 1.49}, "S2": {"Vzz_1e21_V_per_m2": -1.29, "asymmetry": 0.21, "Vzz_axis": "towards a neighbouring Gd", "isotope": "33S", "quadrupole_coupling_size_MHz": 2.16, "highest_NQR_line_MHz": 1.09}, "S3": {"Vzz_1e21_V_per_m2": -0.92, "asymmetry": 0.12, "Vzz_axis": "towards a neighbouring Gd", "isotope": "33S", "quadrupole_coupling_size_MHz": 1.55, "highest_NQR_line_MHz": 0.775}, "S4": {"Vzz_1e21_V_per_m2": -1.85, "asymmetry": 0.57, "Vzz_axis": "along b", "isotope": "33S", "quadrupole_coupling_size_MHz": 3.11, "highest_NQR_line_MHz": 1.64}}}, "ground_state": {"method": "r²SCAN+rVV10", "program": "dft", "energy_above_hull_meV_per_atom": 0, "magnetic_order": "antiferromagnetic", "kind_of_order_is_decided_in_this_method": false}, "notes_on_the_results": {"notes": ["By Löwdin's projections, S1's p orbital along the axis of Vzz holds 1.61 electrons, and the two across it 1.58 each on average; S2's p orbital along the axis of Vzz holds 1.61 electrons, and the two across it 1.60 each on average; S4's p orbital along the axis of Vzz holds 1.63 electrons, and the two across it 1.59 each on average. These counts move charge from anions to cations, so they compare only between sites with like neighbours, and to about 0.03 electron. In our tests an imbalance of under 0.2 electron followed the gradient poorly.", "Where the asymmetry is near 1, Vzz's sign and axis say little.", "The remaining notes are on the crystal's structure and ground state.", "The magnetic order is undecided, since the lowest states are too close to rank with confidence.", "The gap depends on the order: in r²SCAN+rVV10 and on the same k-points, another state, with a net moment of 3.5 μB per formula unit, has a gap that is 0.06 eV narrower."]}, "run_times": {"this_property": ["r²SCAN+rVV10 single point with electric field gradients (28 atoms, 72 k-points, spin-polarised): 3.1 min on 16 vCPUs (AMD EPYC).", "r²SCAN+rVV10 single point (28 atoms, 72 k-points, spin-polarised): 2.4 min on 16 vCPUs (AMD EPYC).", "Together these used 89 vCPU-minutes."]}}